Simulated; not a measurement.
{"material": "amorphous Al₃₆B₂₉Ba₁₈Y₁₇ oxide", "family": "silicate glasses and oxynitrides", "design": {"base": "Al", "second": "Ba", "second_percent": 18, "third": "B", "third_percent": 29, "fourth": "Y", "fourth_percent": 17, "nitrogen": 0}, "nominal_atomic_percent": {"Al": 14.94, "B": 12.03, "Ba": 7.47, "O": 58.51, "Y": 7.05}, "method": "One cell of this glass, which learned potentials quenched from the melt and DFT then relaxed. One cell's values scatter about the glass's. Springs kept the hot anions from pairing. So fast a quench leaves more disorder than a real glass has, and the composition may really crystallise or unmix. VASP then calculated the cells in r²SCAN+rVV10 at one k-point, without spin. A cell counts as relaxed if no force is over 0.15 eV/Å. A learned potential proposes how the ions follow a strain or a field, and directions in which it slides are pinned. That can leave one cell's modulus a fifth too high. The moduli are Voigt's averages, an upper bound. Neighbours are counted within 1.32 times the cation's usual distance to its three nearest anions, and their means are over the cations. The mean bond length averages each kind of bond's median. The formation energy is from the elements' crystals and molecules, whose runs had their own cutoff and k-meshes, with no correction. The electrons' responses are plain r²SCAN's. The spectrum is of independent electrons on a finer mesh, with the empty bands raised by HSE06's shift. Tauc's line is fitted where α is 30,000 to 200,000 per cm, and no gap is given where it ends well below the cells' lowest transitions. The index is at 633 nm, from ε∞ in a finite field, with that spectrum's dispersion.", "check_against_measurements": {"summary": "Against measurements on dense films and bulk glasses of oxides and oxynitrides, this method's mean error, and its root-mean-square error in a change, were: density 1% low and 5% (45 cases); Young's modulus 18% low and 21% (29 cases); index 1% high and 3% (34 cases); dielectric constant κ 3% low and 37% (76 cases); Tauc gap 13% low and 23% (31 cases, and 1 with no value). Over amorphous materials of all sorts, they were 1% high and 2% for 50 bond lengths, and 1% high and 13% for 53 coordination numbers. No formation energy or thermal conductivity was compared.", "properties": {"density": {"bar": "met", "least_change_taken_as_resolved": "12%"}, "Young's modulus": {"bar": "missed, with an error in a change of 21% (23% among films), against a bar of 11% and 64% for predicting no change", "least_change_taken_as_resolved": "26%"}, "refractive index": {"bar": "missed, with an error in a change of 4.1% among films, against a bar of 3.5% and 19% for predicting no change", "least_change_taken_as_resolved": "7%"}, "dielectric constant κ": {"bar": "missed, with an error in a change of 37% (45% among films), against a bar of 15% and 90% for predicting no change", "least_change_taken_as_resolved": "57%"}, "Tauc gap": {"bar": "missed, with an error in a change of 23%, against a bar of 9% and 39% for predicting no change", "least_change_taken_as_resolved": "26%"}, "mean bond length": {"bar": "missed, with an error in a change of 2.7% among films, against a bar of 2% and 22% for predicting no change", "least_change_taken_as_resolved": "4%"}, "mean coordination number": {"bar": "missed, with an error in a change of 13% (15% among films), against a bar of 10% and 69% for predicting no change", "least_change_taken_as_resolved": "17%"}}}, "atoms_in_the_cell": {"Al": 15, "B": 12, "Ba": 8, "O": 59, "Y": 7}, "density_g_per_cm3": 3.923, "youngs_modulus_gpa": 78.398, "mean_coordination": 4.952, "mean_bond_length_angstrom": 2.12, "formation_energy_ev_per_atom": -3.201, "static_dielectric_constant": 10.233, "refractive_index": 1.717, "tauc_gap_ev": 5.998, "bulk_modulus_gpa": 67.239, "shear_modulus_gpa": 30.022, "electronic_dielectric_constant": 2.893, "hse06_gap_between_levels_at_gamma_ev": 5.25, "failures": [], "structure_from_the_learned_potential": {"cubic_cell_side_angstrom": 11.121, "positions_angstrom": {"Al": [[6.85, 4.086, 10.649], [10.205, 4.041, 2.672], [2.944, 10.679, 10.62], [7.177, 3.231, 2.275], [8.482, 6.503, 9.542], [1.151, 0.79, 8.616], [5.306, 1.433, 0.365], [10.91, 5.335, 0.124], [11.041, 3.445, 8.715], [8.659, 1.492, 4.023], [6.051, 0.428, 2.512], [2.159, 2.68, 6.577], [8.09, 9.838, 9.363], [5.671, 4.942, 4.234], [9.122, 9.669, 3.104]], "B": [[3.764, 7.808, 10.332], [1.298, 2.942, 4.024], [9.553, 8.828, 5.453], [6.417, 7.25, 3.862], [6.159, 10.784, 7.649], [10.184, 10.491, 7.492], [4.194, 4.327, 6.417], [7.317, 10.399, 0.881], [8.145, 3.055, 8.694], [1.436, 10.527, 1.927], [10.07, 7.349, 7.48], [3.11, 5.768, 4.446]], "Ba": [[1.962, 6.046, 8.087], [3.907, 8.266, 2.341], [0.11, 8.728, 10.649], [9.591, 4.695, 5.867], [5.9, 6.814, 7.697], [2.973, 4.532, 1.097], [3.267, 9.834, 7.274], [9.816, 1.48, 0.406]], "O": [[6.972, 2.937, 7.972], [0.435, 4.782, 9.727], [10.769, 3.856, 1.065], [6.888, 1.769, 1.39], [3.782, 7.74, 8.947], [4.06, 4.394, 7.85], [2.321, 3.094, 3.187], [9.682, 10.354, 8.748], [0.882, 3.707, 7.228], [9.792, 5.698, 3.037], [8.291, 10.268, 11.067], [7.052, 5.5, 9.645], [4.503, 1.414, 1.951], [9.444, 6.247, 8.081], [1.326, 0.34, 2.909], [9.732, 0.205, 3.522], [3.872, 6.727, 0.022], [9.604, 8.39, 1.998], [0.05, 7.917, 7.997], [0.21, 0.124, 7.258], [7.886, 8.128, 9.301], [6.194, 3.395, 3.697], [0.275, 1.944, 9.536], [1.651, 10.988, 0.653], [9.361, 3.358, 8.133], [1.826, 10.466, 9.287], [4.167, 5.526, 3.549], [6.902, 10.958, 8.748], [5.356, 3.085, 10.622], [8.851, 2.864, 2.821], [6.001, 10.758, 0.687], [3.874, 2.929, 6.003], [3.205, 5.298, 5.76], [9.415, 6.292, 11.017], [4.1, 0.843, 10.253], [7.176, 4.61, 1.205], [5.569, 4.64, 5.961], [5.651, 7.705, 4.892], [6.969, 0.852, 4.118], [8.107, 2.953, 10.081], [3.559, 9.07, 10.938], [4.932, 10.508, 3.484], [2.071, 6.511, 4.018], [6.517, 7.88, 2.662], [0.099, 3.581, 3.999], [5.962, 9.554, 7.06], [0.866, 6.434, 0.963], [1.336, 9.179, 2.144], [8.361, 8.993, 4.585], [9.499, 7.62, 6.232], [5.484, 0.73, 7.04], [1.461, 1.999, 5.086], [7.639, 10.343, 2.228], [2.524, 10.531, 5.11], [2.56, 1.542, 7.85], [8.594, 2.382, 5.5], [7.048, 6.0, 3.937], [9.597, 10.053, 6.326], [10.672, 8.894, 4.49]], "Y": [[8.204, 6.628, 1.852], [6.374, 9.804, 4.914], [4.646, 2.338, 8.587], [6.484, 2.421, 5.817], [3.264, 1.009, 3.739], [0.317, 7.355, 2.946], [0.437, 10.906, 4.939]]}}, "structure_relaxed_by_dft": {"cubic_cell_side_angstrom": 11.064, "positions_angstrom": {"Al": [[6.851, 4.035, 10.55], [10.144, 4.05, 2.698], [2.948, 10.562, 10.501], [7.129, 3.241, 2.251], [8.562, 6.438, 9.437], [1.189, 0.676, 8.494], [5.275, 1.427, 0.35], [10.917, 5.272, 0.175], [10.991, 3.333, 8.678], [8.635, 1.513, 3.995], [6.047, 0.434, 2.492], [2.164, 2.657, 6.553], [8.028, 9.754, 9.273], [5.652, 4.996, 4.248], [9.019, 9.63, 3.086]], "B": [[3.767, 7.705, 10.4], [1.302, 2.993, 4.052], [9.38, 8.844, 5.429], [6.382, 7.307, 3.786], [5.944, 10.619, 7.617], [10.086, 10.446, 7.401], [4.19, 4.324, 6.43], [7.261, 10.336, 0.838], [8.118, 2.992, 8.653], [1.423, 10.565, 1.884], [10.178, 7.397, 7.354], [3.087, 5.833, 4.524]], "Ba": [[1.939, 5.889, 8.221], [3.863, 8.273, 2.42], [0.112, 8.687, 10.657], [9.568, 4.727, 5.868], [5.818, 6.776, 7.747], [3.159, 4.435, 1.158], [2.752, 9.126, 6.993], [9.825, 1.426, 0.446]], "O": [[6.943, 2.847, 7.938], [0.476, 4.601, 9.76], [10.746, 3.811, 1.12], [6.854, 1.773, 1.378], [3.723, 7.595, 9.021], [4.063, 4.324, 7.865], [2.356, 3.199, 3.266], [9.629, 10.272, 8.674], [0.884, 3.672, 7.206], [9.742, 5.712, 3.03], [8.241, 10.183, 10.971], [7.161, 5.393, 9.489], [4.472, 1.456, 1.939], [9.734, 6.299, 8.112], [1.38, 0.51, 2.801], [9.68, 0.231, 3.427], [3.979, 6.655, 0.174], [9.551, 8.373, 1.969], [0.297, 7.986, 7.622], [0.228, 0.033, 7.131], [7.885, 8.033, 9.195], [6.133, 3.45, 3.659], [0.231, 1.78, 9.409], [1.597, 10.897, 0.556], [9.318, 3.366, 8.095], [1.885, 10.289, 9.136], [4.118, 5.569, 3.607], [6.751, 10.785, 8.683], [5.339, 3.061, 10.533], [8.79, 2.891, 2.815], [5.95, 10.715, 0.649], [3.865, 2.936, 5.955], [3.206, 5.347, 5.836], [9.435, 6.242, 10.952], [4.07, 0.823, 10.195], [7.131, 4.601, 1.158], [5.565, 4.655, 5.969], [5.579, 7.787, 4.783], [6.948, 0.899, 4.08], [8.092, 2.855, 10.043], [3.5, 8.974, 10.972], [4.915, 10.502, 3.48], [2.06, 6.634, 4.155], [6.461, 7.83, 2.529], [0.098, 3.621, 4.026], [5.56, 9.396, 7.12], [0.904, 6.428, 0.981], [1.257, 9.245, 2.223], [8.197, 8.988, 4.551], [9.352, 7.646, 6.253], [5.543, 0.657, 6.834], [1.441, 2.001, 5.074], [7.579, 10.311, 2.186], [2.517, 10.5, 5.025], [2.569, 1.521, 7.805], [8.599, 2.397, 5.476], [7.022, 6.054, 3.94], [9.378, 10.087, 6.274], [10.524, 8.887, 4.489]], "Y": [[8.154, 6.61, 1.796], [6.23, 9.886, 5.047], [4.649, 2.23, 8.506], [6.486, 2.439, 5.782], [3.307, 1.096, 3.775], [0.301, 7.353, 2.962], [0.445, 10.892, 4.792]]}}, "run_times": ["melt and quench on the learned potential PET-MAD-S 1.6 (with VASP's single points, to correct its pressure), 6 runs (99 to 101 atoms): 3,677 to 5,063 s each on 4 vCPUs (Intel Xeon).", "r²SCAN+rVV10 relaxation in VASP, 6 runs (99 to 101 atoms): 252 to 1,903 s each on 16 vCPUs (AMD EPYC, Intel Xeon).", "r²SCAN response to a field in VASP, 4 runs (99 to 101 atoms): 826 to 1,698 s each on 16 vCPUs (AMD EPYC, Intel Xeon).", "r²SCAN+rVV10 force constants in VASP, 4 runs (99 to 101 atoms): 407 to 789 s each on 16 vCPUs (AMD EPYC, Intel Xeon).", "r²SCAN+rVV10 elastic constants in VASP, 5 runs (99 to 101 atoms): 430 to 973 s each on 16 vCPUs (AMD EPYC, Intel Xeon).", "HSE06 levels in VASP, 4 runs (99 to 101 atoms): 151 to 278 s each on 16 vCPUs (AMD EPYC, Intel Xeon).", "r²SCAN optical spectrum in VASP, 4 runs (99 to 101 atoms): 369 to 766 s each on 16 vCPUs (AMD EPYC, Intel Xeon)."]}